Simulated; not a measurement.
{"formula": "Ca3Ni4Ga4", "space_group": "I-43m", "property": "plasma frequency and Fermi velocity", "method": {"name": "r²SCAN", "program": "The DFT code and BoltzTraP2 26.3.1", "known_error": "In our tests on 28 metals, its plasma frequencies missed the measured ones by 13% in the median and were mostly too high, most of all in the magnets Fe and FeSn, at 1.7 and 2.6 times the measured."}, "notes": ["BoltzTraP2 interpolated the bands from 286 irreducible k-points. The sums over the Fermi surface are at 300 K, without spin–orbit coupling. The plasma frequency is Drude's, unscreened. All electrons are taken to have one mean free path λ, which isn't calculated. Correlations that make electrons heavier are left out."], "structure": {"cell": {"a": 7.326}, "sites": [["Ca", "6b", 0, 0.5, 0.5], ["Ni", "8c", 0.1226, 0.1226, 0.1226], ["Ga", "8c", 0.3053, 0.3053, 0.3053]], "relaxed_in": "r²SCAN", "starting_structure": "a calculated one from the Materials Project"}, "values": {"plasma_frequency_eV": 2.89, "rms_fermi_velocity_1e5_m_per_s": 3.81, "resistivity_times_mean_free_path_1e-16_ohm_m2": 23.2}, "ground_state": {"method": "r²SCAN", "program": "dft", "energy_above_hull_meV_per_atom": 0, "magnetic_order": "none"}, "run_times": {"this_property": ["r²SCAN single point with band energies, 2 runs (11 atoms, 6×6×6 k-mesh): 15 s (bands at 29 k-points) and 32 s (bands at 56 k-points) on 4 vCPUs (AMD EPYC).", "r²SCAN single point with band energies, 5 runs (11 atoms, 6×6×6 k-mesh): from 21 s (bands at 120 k-points) to 55 s (bands at 320 k-points) on 16 vCPUs (AMD EPYC), summing to 3.0 min.", "BoltzTraP2, band interpolation and Boltzmann transport, 4 runs (11 atoms, 7 bands): from 2 s (29 irreducible k-points) to 3 s (286 irreducible k-points) on 4 vCPUs (AMD EPYC), summing to 9 s.", "Together these used 51 vCPU-minutes."]}}